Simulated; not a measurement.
{"formula": "CuMn5(PO4)4", "space_group": "P2_1", "property": "band gap", "method": {"name": "HSE06, without phonons or spin–orbit coupling", "program": "dft", "known_error": "In our tests on 44 magnetic insulators of 3d metals, HSE06 missed the measured gap, mostly an edge of absorption, by 0.7 eV on average, and was usually too wide."}, "notes": ["HSE06 can hold up moments and open a false gap in a compound that is really a metal, as many with one d electron or a mixed valence are.", "Coordinates of k are in the reciprocal axes of the conventional cell.", "The remaining notes are on the crystal's structure and ground state.", "r²SCAN binds monovalent Cu in oxides too weakly against divalent Cu and the metal, by about 0.1 eV for each Cu atom in our test against measurement. So it makes Cu₂O unstable against CuO and Cu, though the real one is stable.", "r²SCAN+U can choose the wrong magnetic order, or give one to a crystal that really has none."], "caution": "The crystal's structure or ground state is in some doubt; see the notes after the results.", "structure": {"cell": {"a": 6.092, "b": 11.708, "c": 8.841, "beta": 99.01}, "sites": [["Cu", "2a", 0.0818, 0.0045, 0.1971], ["Mn", "2a", 0.0882, 0.3555, 0.4523], ["Mn", "2a", 0.124, 0.6528, 0.1271], ["Mn", "2a", 0.3778, 0.2625, 0.8799], ["Mn", "2a", 0.4126, 0.5781, 0.5591], ["Mn", "2a", 0.4259, 0.8954, 0.7622], ["P", "2a", 0.047, 0.3735, 0.1124], ["P", "2a", 0.1406, 0.1085, 0.5892], ["P", "2a", 0.3614, 0.8236, 0.4051], ["P", "2a", 0.4363, 0.5347, 0.894], ["O", "2a", -0.0016, 0.4926, 0.0336], ["O", "2a", 0.0773, 0.284, 0.9904], ["O", "2a", 0.0741, 0.5359, 0.4335], ["O", "2a", 0.1284, 0.1805, 0.7352], ["O", "2a", 0.1349, 0.8371, 0.7972], ["O", "2a", 0.1461, 0.8966, 0.373], ["O", "2a", 0.1562, 0.1845, 0.452], ["O", "2a", 0.2211, 0.5291, 0.7759], ["O", "2a", 0.252, 0.3831, 0.2364], ["O", "2a", 0.3545, 0.0351, 0.6172], ["O", "2a", 0.3489, 0.7554, 0.5523], ["O", "2a", 0.3723, 0.7434, 0.2676], ["O", "2a", 0.3795, 0.0634, 0.2035], ["O", "2a", 0.4187, 0.63, 0.0118], ["O", "2a", 0.4259, 0.3963, 0.5738], ["O", "2a", 0.486, 0.4203, 0.9782]], "relaxed_in": "r²SCAN+U (U = 1.7 eV on Mn)", "starting_structure": "a calculated one from the Alexandria database"}, "values": {"band_gap_eV": 2.06, "gap_type": "indirect", "valence_top_at": "zone-boundary point k = (0.5, 0, −0.5)", "conduction_bottom_at": "Γ", "least_direct_gap_eV": 2.24, "least_direct_gap_at": "zone-boundary point k = (0, 0, 0.5)", "sizes_of_the_largest_moments_within_atomic_spheres_μB": {"Mn": 4.25, "Cu": 0.77}}, "ground_state": {"method": "r²SCAN+U", "program": "dft", "energy_above_hull_meV_per_atom": 17, "band_gap_eV": 0.38, "magnetic_order": "antiferromagnetic", "kind_of_order_is_decided_in_this_method": false}, "notes_on_the_results": {"notes": ["The remaining notes are on the crystal's structure and ground state.", "The magnetic order is undecided, since the lowest states are too close to rank with confidence."]}, "run_times": {"this_property": ["HSE06 single point with band energies (52 atoms, 12 k-points, bands at 6 k-points, spin-polarised): 2.1 min on 32 vCPUs (Intel Xeon)."]}}